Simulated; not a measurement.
{"formula": "HgRh2S4", "space_group": "Fd-3m", "property": "Bader charges", "method": {"name": "r²SCAN, with Bader's analysis of the density", "program": "our DFT code", "known_error": "In our tests on over 100 crystals, our DFT code's and VASP's mean charges of an element differed by 0.01 e in the median, and by about 0.3 e at most, in perchlorates, where our DFT code's match a calculation with all the electrons."}, "notes": ["A Bader charge is not an oxidation state: in a salt it's usually smaller, and in an alloy it also counts how the atoms share the space.", "Our own script averages the atoms' charges, and gives any maximum of the density on a bond between two like atoms of a non-metal or metalloid to those atoms.", "The values leave out spin–orbit coupling."], "caution": "The crystal's structure or ground state is in some doubt; see the notes after the results.", "values": {"mean_charges_e": {"Hg": 0.56, "Rh": 0.64, "S": -0.46}, "mean_basin_volumes_Å3": {"Hg": 24.7, "Rh": 14.3, "S": 19.9}}, "structure": {"origin_choice": 2, "cell": {"a": 10.212}, "sites": [["Hg", "8a", 0.125, 0.125, 0.125], ["Rh", "16d", 0.5, 0.5, 0.5], ["S", "32e", 0.2683, 0.2683, 0.2683]], "relaxed_in": "r²SCAN", "starting_structure": "a calculated one, made by putting other elements into a structure from the Materials Project or the Crystallography Open Database and relaxing it with the learned potential PET-OMat"}, "ground_state": {"method": "r²SCAN", "program": "our DFT code", "energy_above_hull_meV_per_atom": 0, "magnetic_order": "none"}, "notes_on_the_results": {"notes": ["The remaining notes are on the crystal's structure and ground state.", "Without spin–orbit coupling, a narrow gap in r²SCAN of a compound of Sb, Te, Hg or Tl can be too wide as well as too narrow."]}, "run_times": {"this_property": ["Our DFT code, r²SCAN single point with Bader charges (14 atoms, 5×5×5 k-mesh): 34 s on 4 vCPUs (Intel Xeon)."]}}